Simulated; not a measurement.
{"formula": "Sc3Ni2Si4", "space_group": "Pnma", "property": "surface energy and work function", "of": {"face": "(1 0 1)", "terminations": ["Sc, with Sc at 0.17 Å and ScSi at 0.46 Å beneath it as cut", "Ni, with Si at 0.47 Å beneath it as cut"]}, "method": {"name": "r²SCAN on a slab", "program": "dft", "known_error": "In our r²SCAN tests, work functions were 0.2 eV too low on average and up to 0.7 (37 faces of 16 crystals), and five elements' mean surface energies within 21% of measurement; compounds' are untested."}, "notes": ["The slab has no spin, so any moment that Ni would take up at the face is left out.", "The surface stress is rough: in our test on one face of a metal, it went from 0.8 to 1.9 N/m with the mesh and the thickness.", "The slab's two sides differ, so its energy and stress are their means, and any pair of numbers is in the order of the terminations.", "The slab is bare and stoichiometric. A learned potential (PET-OMat) chose its cut and starting positions, from which r²SCAN relaxed it, with its middle held. A reconstruction may have been missed, and no other thickness was tried."], "structure": {"cell": {"a": 11.653, "b": 3.965, "c": 11.911}, "sites": [["Sc", "4c", 0.0187, 0.25, 0.1862], ["Sc", "4c", 0.2466, 0.25, 0.3497], ["Sc", "4c", 0.305, 0.25, 0.0799], ["Ni", "4c", 0.4111, 0.25, 0.5274], ["Ni", "4c", 0.4522, 0.25, 0.8654], ["Si", "4c", 0.0568, 0.25, 0.4668], ["Si", "4c", 0.1083, 0.25, 0.9371], ["Si", "4c", 0.1236, 0.25, 0.7343], ["Si", "4c", 0.3275, 0.25, 0.702]], "relaxed_in": "r²SCAN", "starting_structure": "a calculated one from the Materials Project", "slab": {"atoms": 72, "thickness_A": 16.7, "surface_cell": {"a": 3.97, "b": 16.66, "gamma": 90.0}}}, "values": {"mean_surface_energy_J_per_m2": 1.58, "work_function_eV": [2.98, 4.35], "mean_tensile_surface_stress_averaged_over_directions_N_per_m": 0.8, "outer_atoms_move_out_from_slab_middle_A": [{"Sc": -0.34}, {"Ni": -0.36}]}, "ground_state": {"method": "r²SCAN", "program": "dft", "energy_above_hull_meV_per_atom": 0, "magnetic_order": "none"}, "notes_on_the_results": {"notes": ["The cut breaks 16.6 Sc–Si (2.61 to 2.99 Å), 15.1 Sc–Ni (2.86 to 3.27 Å), 10.6 Sc–Sc (3.20 to 3.57 Å), 4.5 Ni–Si (2.30 to 2.43 Å) and 1.5 Si–Si (2.42 Å) bonds per nm², for the two new faces together."]}, "run_times": {"this_property": ["The learned potential PET-OMat, first guess at the structure, which DFT may not use (36 atoms): 9 s on 4 vCPUs (AMD EPYC).", "The learned potential PET-OMat, screening and relaxations of candidate slabs, 4 runs: from 65 s (at most 112 atoms, 1 face) to 3.5 min (at most 112 atoms, 11 faces) on 16 vCPUs (Intel Xeon), summing to 8.0 min.", "r²SCAN relaxation in a fixed cell, 4 runs (cell with vacuum, 5 steps): from 36 s (36 atoms, 40 k-points) to 3.2 min (72 atoms, 30 k-points) on 16 vCPUs, summing to 6.9 min.", "r²SCAN single point, 7 runs: from 28 s (36 atoms, 420 k-points) to 3.3 min (72 atoms, 56 k-points, cell with vacuum) on 16 vCPUs, summing to 11 min.", "Together these used 6.9 vCPU-hours.", "These runs were for 4 cuts of its faces together."]}}